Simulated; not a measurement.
{"formula": "LuSe", "space_group": "Fm-3m", "property": "surface energy and work function", "of": {"face": "(1 1 0)", "termination": "half a plane of LuSe, with LuSe at 1.98 Å beneath it as cut"}, "method": {"name": "r²SCAN on a slab", "program": "dft", "known_error": "In our r²SCAN tests, work functions were 0.2 eV too low on average and up to 0.7 (37 faces of 16 crystals), and five elements' mean surface energies within 21% of measurement; compounds' are untested."}, "notes": ["The surface stress is rough: in our test on one face of a metal, it went from 0.8 to 1.9 N/m with the mesh and the thickness.", "The cut leaves half of one plane on each side, and a face that ends in a whole plane can have very different values.", "The cut breaks 18.0 Lu–Se (2.80 Å) bonds per nm², for the two new faces together.", "The slab is bare and stoichiometric. A learned potential (PET-OMat) chose its cut and starting positions, from which r²SCAN relaxed it. A reconstruction may have been missed, and no other thickness was tried."], "caution": "The crystal's structure or ground state is in some doubt; see the notes after the results.", "values": {"surface_energy_J_per_m2": 0.78, "work_function_eV": 2.62, "tensile_surface_stress_averaged_over_directions_N_per_m": 1.3, "outer_atoms_move_out_from_slab_middle_A": {"Lu": -0.42, "Se": 0.22}}, "structure": {"cell": {"a": 5.606}, "sites": [["Lu", "4a", 0, 0, 0], ["Se", "4b", 0.5, 0.5, 0.5]], "relaxed_in": "r²SCAN", "starting_structure": "a measured one from the Crystallography Open Database", "slab": {"atoms": 32, "thickness_A": 15.9, "surface_cell": {"a": 5.61, "b": 7.93, "gamma": 90.0}}}, "ground_state": {"method": "r²SCAN", "program": "dft", "energy_above_hull_meV_per_atom": 48, "magnetic_order": "none"}, "notes_on_the_results": {"notes": ["Another cut of this face gives 0.9 J/m².", "The remaining notes are on the crystal's structure and ground state.", "Learned potentials relaxed some other structures of this formula and put them higher, and DFT didn't calculate them, so one may still be lower."]}, "run_times": {"this_property": ["The learned potential PET-OMat, first guess at the structure, which DFT may not use (2 atoms): 6 s on 4 vCPUs (AMD EPYC).", "The learned potential PET-OMat, screening and relaxations of candidate slabs, 3 runs (at most 112 atoms): from 20 s (1 face) to 31 s (7 faces) on 16 vCPUs (Intel Xeon), summing to 71 s.", "r²SCAN relaxation in a fixed cell, 5 runs (cell with vacuum): from 10 s (12 atoms, 100 k-points, 7 steps) to 95 s (32 atoms, 35 k-points, 7 steps) on 16 vCPUs, summing to 3.9 min.", "r²SCAN single point, 7 runs: from 28 s (2 atoms, 4,116 k-points) to 73 s (4 atoms, 2,352 k-points) on 4 vCPUs (Intel Xeon), summing to 6.0 min.", "r²SCAN single point, 3 runs (cell with vacuum): from 21 s (16 atoms, 140 k-points) to 81 s (32 atoms, 70 k-points) on 16 vCPUs (Intel Xeon), summing to 2.2 min.", "Together these used 2.4 vCPU-hours.", "These runs were for 5 cuts of its faces together."]}}